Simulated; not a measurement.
{"formula": "Y4Ga2O9", "space_group": "P2_1/c", "property": "orbital make-up of the electronic states", "method": {"name": "r²SCAN, with Löwdin's projections of the states", "program": "our DFT code", "known_error": "In our tests on 61 crystals, our DFT code and VASP agreed within 0.05 eV on a centre and 1 point on a share nine times in ten, but another choice of orbitals often changes a share by 10 to 60% of itself, and typically moves a centre by 0.1 eV, or by 0.3 for an early metal's d and 0.7 for a metal's p."}, "notes": ["Our DFT code projects the states on free atoms' orbitals, made orthogonal by Löwdin's method, and our own script averages over energy, so counts and shares are approximate.", "A shell's centre is the mean energy of the middle 80% of its filled states, over all its element's atoms, and its marks are the means around their 10% and 90% points. Its count includes its share of the bonds, so a formally empty shell has one too.", "What a shell has below the lowest energy that is counted, as in the 2s bands of N, O and F, is left out, so its count can be short.", "Energies are from the valence-band top, and states are counted down to −12 eV, or −17 for Ga 4s. A shell may have gaps between its marks, so its centre is a mean and needn't be a level. Weight in a distant band can pull a mark far out, and the centre too.", "The shares of the highest filled and the lowest empty state are means over any states that are degenerate with them. Those within 0.3 eV can differ, since a flatter band nearby can outweigh that state.", "The d shell of Y is wide enough to take in part of the neighbours' states, so its weight in the filled states can be too high.", "The remaining notes are on the crystal's structure and ground state.", "The gap in r²SCAN is typically 20 to 30% too narrow, by our tests."], "caution": "Some of these results are doubtful; see the notes after them.", "structure": {"cell": {"a": 7.359, "b": 10.535, "c": 11.307, "beta": 107.87}, "sites": [["Y", "4e", 0.0841, 0.115, 0.4095], ["Y", "4e", 0.236, 0.6183, 0.7201], ["Y", "4e", 0.2741, 0.1001, 0.7995], ["Y", "4e", 0.4079, 0.6309, 0.058], ["Ga", "4e", 0.0851, 0.6729, 0.3914], ["Ga", "4e", 0.4463, 0.1678, 0.1209], ["O", "4e", 0.0251, 0.5149, 0.3266], ["O", "4e", 0.0351, 0.2345, 0.7478], ["O", "4e", 0.1179, 0.7393, 0.5455], ["O", "4e", 0.1882, 0.0058, 0.6052], ["O", "4e", 0.3136, 0.2356, 0.9719], ["O", "4e", 0.3213, 0.7315, 0.387], ["O", "4e", 0.3342, 0.0009, 0.3915], ["O", "4e", 0.4333, -0.0018, 0.141], ["O", "4e", 0.4783, 0.2467, 0.7688]], "relaxed_in": "r²SCAN", "starting_structure": "a calculated one from the Materials Project"}, "values": {"filled_shells": {"Y 4d": {"electrons_per_atom": 1.1, "centre_eV": -2.14, "lower_mark_eV": -3.7, "upper_mark_eV": -0.9}, "Ga 4s": {"electrons_per_atom": 0.5, "centre_eV": -5.07, "lower_mark_eV": -8.9, "upper_mark_eV": -3.3}, "Ga 4p": {"electrons_per_atom": 0.8, "centre_eV": -2.92, "lower_mark_eV": -3.7, "upper_mark_eV": -1.4}, "O 2p": {"electrons_per_atom": 5.0, "centre_eV": -1.65, "lower_mark_eV": -3.6, "upper_mark_eV": -0.4}}, "shares_within_0.3_eV_of_the_valence_band_top_percent": {"O 2p": 95, "Y 4d": 2, "the rest": 3}, "shares_within_0.3_eV_of_the_conduction_band_bottom_percent": {"Ga 4s": 15, "O 2p": 13, "Ga 4p": 7, "Y 4d": 4, "the rest": 61}, "shares_of_the_highest_filled_state_percent": {"O 2p": 96, "Y 4d": 1, "the rest": 3}, "shares_of_the_lowest_empty_state_percent": {"Ga 4s": 15, "O 2p": 10, "Ga 4p": 6, "Y 4d": 3, "the rest": 67}}, "ground_state": {"method": "r²SCAN", "program": "our DFT code", "energy_above_hull_meV_per_atom": 29, "magnetic_order": "none"}, "notes_on_the_results": {"notes": ["The rest of the states lies in shells that aren't named, such as most elements' outer s, or in no orbital, as between the atoms. At the conduction-band bottom it is so large that the named shells are a poor description. Most metals' empty p shells aren't projected on, so their neighbours' counts and shares take in part of that weight."]}, "run_times": {"this_property": ["Our DFT code, r²SCAN single point with density of states (60 atoms, 36 k-points, 288-point k-mesh for the density of states): 6.8 min on 16 vCPUs (AMD EPYC)."]}}